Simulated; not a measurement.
{"material": "amorphous Lu₂O₃ on SiGe", "family": "amorphous insulators on silicon, germanium and other cubic channels", "design": {"channel": "SiGe", "host": "Lu", "guest": null, "share": 0.2, "nitrogen": 0}, "what": "band alignment of amorphous Lu₂O₃ and SiGe(001), as the mean of 10 stacks", "method": "A stack is periodic, with two abrupt interfaces on SiGe(001), and has no native oxide, interlayer, hydrogen or fixed charge. The insulator has just enough extra anions to take the electrons of the faces' cut bonds. The channel is an unstrained, ordered cell of eight atoms, and not a random alloy. The insulator was melted and quenched between the faces by the learned potential PET-MAD, with every mass set to 25 u, under restraints that keep the channel whole, its back bonds free of anions, the anions apart and the film unpolarised. Then r²SCAN relaxed it for up to about eight steps at one k-point, with the channel's inner planes held, and lined up the two sides by the potentials at their atoms. The insulator's edges are medians over 6 cells of the glass alone, which PET-MAD quenched and r²SCAN relaxed. They are from PBE0 with 1/ε∞ of exact exchange, in one snapshot of PET-MAD's zero-point and 300 K vibrations. The channel's edges are HSE06's at r²SCAN's lattice, with the valence edge raised as spin–orbit coupling raises r²SCAN's. The code is our DFT code, but for the channel's lattice and spin–orbit shift and the glass's ε∞, which are VASP's. The optical permittivity is from r²SCAN in VASP.", "check_against_measurements": {"summary": "This method failed its check, against internal photoemission from one group on 12 channels and photoemission from seven groups on silicon. Between channels, a change in the insulator's conduction edge over the channel's valence edge was 0.68 eV off (root mean square), where 0.5 was allowed and predicting no change gives 0.70. A change of insulator was 0.69 eV off for electrons, against 0.64, and 0.87 for holes, against 0.92. Without silica, both were about twice as far off as predicting no change. Against internal photoemission, the conduction edges of insulators other than silica lay 0.5 eV too low on silicon, on average, and 0.5 eV too high on germanium. Barriers for holes were 0.7 eV too high on average, and Al₂O₃'s and HfO₂'s on silicon 0.9 to 2.3 eV too high. Nine of the alloy channels weren't compared, SiGe among them. The channel's gap, which the barrier for electrons subtracts, is unchecked, as are the density, the permittivity and the bonds.", "properties": {}}, "caveats": ["The potential feels no long-range field, and it sets where the ions near the interface end up, and so the interface's dipole. Melting eight pairs again in r²SCAN moved their mean barriers by up to 0.7 eV, and the standard errors leave that out.", "A stack has a gap if r²SCAN gives it over 0.3 eV at its one k-point. The others are averaged in, and the mean is unsound if they are the majority.", "By our own rule, a cell is partly crystallised if its cations' strongest Bragg peak is over half a perfect crystal's. Glassy ones have 0.15 to 0.4 of it, and some lie between.", "The hybrid's gaps of these glasses can miss those of real films by about 2 eV either way. Silica's is 9.9 eV against a measured 8.9 (Afanas'ev and Stesmans, 2000)."], "percent_of_stacks_with_a_gap": 90.0, "channel_gap_ev": 0.881, "values": {"electron_barrier_ev": 2.129, "hole_barrier_ev": 2.485, "insulator_gap_ev": 5.494, "density_g_cm3": 9.266, "optical_permittivity": 3.665}, "standard_errors_of_sampling": {"electron_barrier_ev": 0.106, "hole_barrier_ev": 0.078, "insulator_gap_ev": 0.098, "density_g_cm3": 0.089, "optical_permittivity": 0.029}, "standard_deviation_between_stacks_ev": 0.215, "with_the_glass_edges_from": {"r2scan": {"electron_barrier_ev": 1.51, "hole_barrier_ev": 1.247}, "hse06": {"electron_barrier_ev": 1.801, "hole_barrier_ev": 2.121}, "dielectric_dependent_pbe0_at_rest": {"electron_barrier_ev": 2.213, "hole_barrier_ev": 2.652}}, "partly_crystallised_but_counted_with_the_rest": {"stacks": "0 of 10", "cells_of_the_glass": "2 of 6"}, "definitions": "The barrier for holes is the channel's valence edge less the insulator's, and that for electrons is the insulator's conduction edge less the channel's. By our own rule, the glass's valence edge passes over one filled level for every 20 anions, which in oxides usually puts it 0.2 to 0.7 eV under the highest, and with nitrogen can put it further. Its conduction edge passes over up to as many empty levels that are spread over fewer than ten atoms.", "run_times": ["r²SCAN and HSE06 on the channel's crystal in our DFT code (8 atoms): 40 s on 16 vCPUs (AMD EPYC).", "melt, quench and vibrations of the glass with PET-MAD, 6 runs (100 atoms): 776 to 1,995 s each on 4 vCPUs (AMD EPYC, Intel Xeon).", "r²SCAN relaxation of the glass in our DFT code, 6 runs (100 atoms): 135 to 831 s each on 16 vCPUs (AMD EPYC).", "levels of the glass in our DFT code, once with HSE06 and twice with dielectric-dependent PBE0, 6 runs (100 atoms): 531 to 915 s each on 16 vCPUs (AMD EPYC, Intel Xeon).", "melt and quench of the insulator on the channel with PET-MAD, 10 runs (219 atoms): 887 to 3,743 s each on 16 vCPUs (AMD EPYC, Intel Xeon).", "r²SCAN relaxation of the stack in our DFT code, 10 runs (219 atoms): 185 to 736 s each on 16 vCPUs (AMD EPYC, Intel Xeon)."]}